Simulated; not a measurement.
{"formula": "TlBr", "space_group": "Pm-3m", "property": "the electronic and static permittivities, Born charges and optical vibrations at Γ", "method": {"name": "the dielectric response, starting from the crystal as relaxed in r²SCAN0", "program": "our DFT code", "run_in": "r²SCAN0", "as_run": ["Our DFT code calculated the response to a field and the vibrations at Γ by perturbation theory in r²SCAN0, for the relaxed crystal."], "by_quantity": ["birefringence: r²SCAN0, of the electrons alone, at long wavelengths; in size", "refractive index: r²SCAN0, of the electrons alone, at long wavelengths"], "in_general": "Perturbation theory gives the electronic permittivity and, except in most magnets, the Born charges. Where it can't take the ground state's functional, another stands in. Harmonic vibrations give the ions' part. Against measurements, r²SCAN's electronic permittivity was typically 5% off (HSE06's 2%), at worst 31% high or 66% low, and the top frequency 3%. Across 120 crystals, r²SCAN's static permittivity was typically 4% off below 20, and 21% above. Our DFT code gives the electrons' response and force constants. A repeat uses VASP. Our own scripts take slopes where runs give only forces or Berry phases, impose symmetry and sum rules, find the modes, and apply Gonze and Lee's formulas."}, "notes": ["Our DFT code calculated the response to a field and the vibrations at Γ by perturbation theory in r²SCAN0, for the relaxed crystal."], "values": {"electronic_permittivity": 5.0, "static_permittivity": 59.8, "refractive_index": 2.236, "birefringence": 0, "lowest_optical_vibration_at_Γ_in_cm⁻¹": 32, "highest_vibration_at_Γ_without_the_longitudinal_shift_in_cm⁻¹": 32, "highest_vibration_at_Γ_with_the_longitudinal_shift_in_cm⁻¹": 111}, "structure": {"cell": {"a": 3.998}, "sites": [["Tl", "1a", 0, 0, 0], ["Br", "1b", 0.5, 0.5, 0.5]], "relaxed_in": "r²SCAN0", "starting_structure": "a measured one from the Crystallography Open Database"}, "notes_on_the_results": {"notes": ["Electronic permittivity ε∞, with the ions held: 5.00. Well below the gap and above the vibrations, the mean gives a refractive index of 2.236.", "Born charges in e, as means over directions: Tl +2.06, Br −2.06.", "Static permittivity, with the ions free and the cell held: 59.8. The ions' part comes from the vibration at 32 cm⁻¹, whose kinetic energy is 72% Br and 28% Tl.", "Optical vibrations at Γ, without the longitudinal shift, in cm⁻¹: 32* (×3). Those marked * are infrared-active. With the field that a long polar wave brings, the highest frequency in any direction is 111 cm⁻¹."]}, "run_times": {"this_calculation": ["Our DFT code, r²SCAN0 DFPT Γ-point phonons with their ground state (2 atoms, 256 k-points): 33 s on 16 vCPUs (Intel Xeon).", "Our DFT code, r²SCAN0 single point (2 atoms, 5×5×5 k-mesh): 5 s on 16 vCPUs (Intel Xeon).", "Our DFT code, r²SCAN0 DFPT permittivity and Born charges with their ground state, 2 runs (2 atoms): 32 s (256 k-points) and 36 s (5×5×5 k-mesh) on 16 vCPUs (Intel Xeon).", "Together these used 28 vCPU-minutes."]}}